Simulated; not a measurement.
{"formula": "AsP", "space_group": "C2/m", "property": "optical response and colour of a metal", "method": {"name": "r²SCAN+rVV10", "program": "dft", "known_error": "In our tests on 21 metals, its reflectance near 633 nm missed the measured one by 4 percentage points in the median, but by 19 to 28 in copper, TiN and AuAl₂, and in an earlier test by 38 in VN."}, "notes": ["The spectrum is that of independent particles, without local fields or spin–orbit coupling. The free electrons' damping isn't calculated, but taken as 0.1 eV. The transitions between bands are smeared by 0.1 eV, and their lifetimes, which would smooth peaks and dips, are left out.", "A reflectance is a flat surface's at normal incidence, and the colour is that of its mirror reflection in daylight. They and ε are means over polarisations. The film is free-standing and has that mean ε, and the sunlight is AM1.5G. The sphere is far smaller than the wavelength, and a value for a range is a mean over photon energy.", "Local fields would change ε most for light polarised perpendicular to its layers."], "caution": "The crystal's structure or ground state is in some doubt; see the notes after the results.", "values": {"unscreened_plasma_energy_of_free_electrons_eV": null, "polarisation_of_plasmon_and_onset": "none, as they are those of the mean ε", "lowest_plasmon_eV": null, "interband_onset_eV": 1.76, "reflectance_percent": {"450 nm": 36, "550 nm": 34, "633 nm": 35, "650 nm": 35}, "permittivity_at_633_nm": {"ε1": 14, "ε2": 3.0}, "interband_ε2": {"0.5 eV": 0.13, "0.75 eV": 0.09, "1 eV": 0.07, "1.25 eV": 0.09, "1.5 eV": 0.17, "2 eV": 3.2, "3 eV": 5.6, "5 eV": 13}, "colour_CIELAB": {"L*": 65, "a*": 1, "b*": -2, "C*": 2}, "sunlight_absorbed_by_an_opaque_piece_percent": 68, "daylight_through_a_10_nm_film_percent": 52, "width_of_hyperbolic_range_eV": 0.0, "absorption_of_a_small_sphere_in_water_um2_per_um3": {"400 to 700 nm": 3.5, "700 to 1350 nm": 0.15}, "mean_interband_ε2_from_800_to_2500_nm": 0.1}, "structure": {"cell": {"a": 10.958, "b": 3.417, "c": 5.94, "beta": 122.3}, "sites": [["As", "4i", 0.1722, 0, 0.338], ["P", "4i", 0.3127, 0, 0.143]], "relaxed_in": "r²SCAN+rVV10", "starting_structure": "a calculated one from the Alexandria database"}, "ground_state": {"method": "r²SCAN+rVV10", "program": "dft", "energy_above_hull_meV_per_atom": 56, "magnetic_order": "none"}, "notes_on_the_results": {"notes": ["In this method it is a semimetal, whose few free carriers depend on how the Fermi level is smeared. Their plasma energy comes out about 0.8 eV (0.9 perpendicular to the bc plane, 0.8 along b and 0.7 along c), which is too rough to count as a value, and the plasmon gets none either.", "Up to 8 eV, the mean ε₂ of the transitions between bands has a local peak of 27 at 4.0 eV. It first reaches 1 at 1.76 eV.", "At 633 nm, depending on the polarisation, the reflectance runs from 31 to 37%, a contrast of 6 points.", "The absorption of a small sphere of it in water has no strong, clear peak between 0.5 and 5 eV, but rises to 29 μm² per μm³ by 5 eV. The sphere's plasmon needs ε₁ near −3.5 and a small ε₂.", "From 4.11 eV to 7.28 eV, ε₁ is negative for one polarisation and positive for another. But to count as hyperbolic it has to be larger in size than ε₂ in both, and no such range is 0.05 eV wide. Within that stretch it comes nearest at 5.64 eV, where ε is −6.5 + 9.1i along c and 7.0 + 8.7i perpendicular to the bc plane.", "The remaining notes are on the crystal's structure and ground state.", "Another structure of this formula, one from the Materials Project in space group C2/m too but with its atoms arranged differently, lies 31 meV per atom below the crystal.", "The ground state's bands, in r²SCAN+rVV10, touch or overlap only slightly, and that functional can close a real gap."]}, "run_times": {"this_property": ["r²SCAN+rVV10 single point with independent-particle optics (4 atoms, 735 k-points, 48 bands, k·p interpolation between the k-points): 44 s on 4 vCPUs (AMD EPYC)."]}}